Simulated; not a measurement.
{"formula": "NaAc2WO6", "space_group": "R-3", "property": "electric field gradients and quadrupole couplings", "method": {"name": "r²SCAN+U (U = 3 eV on W)", "program": "dft", "known_error": "In our tests on 74 crystals, none a known magnet or with a U, 83 quadrupole couplings lay typically 10% from the measured ones, but small ones can be far off, and in four salts with nearly degenerate d orbitals Fe's Mössbauer splittings were mostly 1.6 to 3 times too large."}, "notes": ["The gradients are for atoms at rest. Vzz is the tensor's principal value of largest size. A coupling is the size of eQVzz/h, for the isotope's tabulated quadrupole moment Q (Stone, IAEA, INDC(NDS)-0833, 2021).", "Spin–orbit coupling is left out, which can move the gradients at and beside W. In our tests it moved some heavy elements' by next to nothing, and Bi's in Bi₂Se₃ by over half.", "We haven't compared a gradient at Ac and W with measurement, so the known error doesn't cover it.", "The gradients are those of the magnetic state, whose order, uneven filling of the orbitals or slight distortion can give a site a gradient or an asymmetry that the structure's symmetry forbids. Where it makes a site's atoms differ, the largest is given. An NQR line leaves out the hyperfine field of that order, which would split it.", "The remaining notes are on the crystal's structure and ground state.", "The gap in r²SCAN+U may be too narrow, but a U on Mo or W can also open a gap in a crystal that is really a metal.", "The magnetic orders were compared without spin–orbit coupling, which is strong on W, and can change which is lowest.", "r²SCAN+U can choose the wrong magnetic order, or give one to a crystal that really has none.", "A U can give moments to a compound with one d electron that really has none, as it does the metal SrVO₃, and VO₂, whose ions really pair."], "caution": "The crystal's structure or ground state is in some doubt; see the notes after the results.", "values": {"sites": {"Na": {"Vzz_1e21_V_per_m2": 0.84, "asymmetry": 0.0, "Vzz_axis": "along c", "isotope": "23Na", "quadrupole_coupling_size_MHz": 2.1, "highest_NQR_line_MHz": 1.05}, "Ac": {"Vzz_1e21_V_per_m2": 22.6, "asymmetry": 0.0}, "W": {"Vzz_1e21_V_per_m2": -23.4, "asymmetry": 0.0}, "O": {"Vzz_1e21_V_per_m2": -1.21, "asymmetry": 0.72, "isotope": "17O", "quadrupole_coupling_size_MHz": 0.748, "highest_NQR_line_MHz": 0.207}}}, "structure": {"cell": {"a": 5.966, "c": 13.671}, "sites": [["Na", "3a", 0, 0, 0], ["Ac", "6c", 0, 0, 0.2518], ["W", "3b", 0, 0, 0.5], ["O", "18f", 0.0285, 0.4295, 0.2458]], "relaxed_in": "r²SCAN+U (U = 3 eV on W)", "starting_structure": "a calculated one from the Alexandria database"}, "ground_state": {"method": "r²SCAN+U", "program": "dft", "energy_above_hull_meV_per_atom": 0, "magnetic_order": "ferromagnetic"}, "notes_on_the_results": {"notes": ["The remaining notes are on the crystal's structure and ground state.", "The lowest calculated mixture of competing phases rests on the fitted energy of W, with which that metal's compounds are usually off by 0.1 eV for each of its atoms, and seldom by over 0.3. Alloys and other metal-rich compounds of W are left out in r²SCAN+U, and one of them might lower the mixture.", "The electrons with a U may settle in several states, and this is the lowest that a search found in this cell."]}, "run_times": {"this_property": ["r²SCAN+U single point with electric field gradients (10 atoms, 8×8×8 k-mesh, spin-polarised): 25 s on 16 vCPUs (Intel Xeon)."]}}